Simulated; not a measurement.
{"formula": "CaVNiP2", "space_group": "I-4m2", "property": "Bader charges", "method": {"name": "r²SCAN, with Bader's analysis of the density", "program": "our DFT code", "known_error": "In our tests on over 100 crystals, our DFT code's and VASP's mean charges of an element differed by 0.01 e in the median, and by about 0.3 e at most, in perchlorates, where our DFT code's match a calculation with all the electrons."}, "notes": ["A Bader charge is not an oxidation state: in a salt it's usually smaller, and in an alloy it also counts how the atoms share the space.", "Our own script averages the atoms' charges, and gives any maximum of the density on a bond between two like atoms of a non-metal or metalloid to those atoms.", "Electrons between the atoms, as in an electride, count as an atom's unless the density has a maximum there.", "The remaining notes are on the crystal's structure and ground state.", "r²SCAN can give a metal moments that are too large, or that the real one lacks, and can choose the wrong order."], "caution": "The crystal's structure or ground state is in some doubt; see the notes after the results.", "structure": {"cell": {"a": 3.841, "c": 11.228}, "sites": [["Ca", "2a", 0, 0, 0], ["V", "2c", 0, 0.5, 0.25], ["Ni", "2d", 0, 0.5, 0.75], ["P", "4e", 0, 0, 0.3619]], "relaxed_in": "r²SCAN", "starting_structure": "a calculated one from the Alexandria database"}, "values": {"mean_charges_e": {"Ca": 1.46, "V": 1.12, "Ni": -0.07, "P": -1.25}, "mean_basin_volumes_Å3": {"Ca": 13.7, "V": 10.4, "Ni": 13.1, "P": 22.8}}, "ground_state": {"method": "r²SCAN", "program": "our DFT code", "energy_above_hull_meV_per_atom": 41, "magnetic_order": "ferromagnetic", "kind_of_order_is_decided_in_this_method": false}, "notes_on_the_results": {"notes": ["The remaining notes are on the crystal's structure and ground state.", "The magnetic order is undecided, since the lowest states are too close to rank with confidence."]}, "run_times": {"this_property": ["Our DFT code, r²SCAN single point with Bader charges (5 atoms, 972 k-points, spin-polarised): 57 s on 4 vCPUs (AMD EPYC)."]}}